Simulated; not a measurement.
{"material": "PdSi on ZnTe(110)", "family": "semiconductors under one contact", "design": {"semiconductor": "ZnTe", "face": "(110)", "contact": "PdSi"}, "name": "PdSi on ZnTe(110)", "semiconductor": "ZnTe", "semiconductor_face": "(110)", "contact": "PdSi", "contact_structure": "MnP type", "contact_space_group": "Pnma", "spin": "none, so any magnetic order is left out", "terminating_element": null, "segregated_element": null, "method": "Periodic cells of alternating semiconductor and contact, each with two interfaces and its own orientation of the contact, which takes the strain. The learned potential PET-MAD chose each cell's endings and arrangement. Our DFT code then relaxed all but the semiconductor's middle in r²SCAN (PAW, 480 eV). A barrier joins r²SCAN's Fermi level to the bulk's HSE06 band edges through the electrostatic potential in that middle, with spin–orbit coupling in the valence edge. It and the interface energy are means of the cell's two interfaces. The interface energy is against the bulk semiconductor and the strained contact, whose strain energy is the learned potential's, at the chemical potentials given, which are in the middle of any range that is left free, and against the pure element for any added atoms. That with no reservoir has each cell at the potentials that favour it least, of those that the two crystals allow. A relaxation has settled once its forces are under 0.12 eV/Å and the next step promises under 0.03 eV, or once they are under 0.35 eV/Å and two steps have gained under 0.03 eV.", "check_against_measurements": {"summary": "The calculated electron barriers were compared with 84 published values, for cleanly laid metals and a few silicides on 16 semiconductors, and their difference between two semiconductors under one contact was 0.42 eV off (root mean square), or 0.38 eV without two partly finished cases. Diamond, SiC, GaN and ZnO were then set aside, as their barriers had been 0.6 to 1.2 eV off in separate checks of changing the contact, and on the other eleven it was 0.30 eV off, against 0.58 eV for predicting none, with barriers that were 0.16 eV too low on average, and nearly 0.4 eV on ZnS, ZnTe and CdTe. The difference between two contacts on one III–V crystal was worse than predicting none, and so was that between two nitrides or other such compounds on Si or Ge. On Ge, counting a later comparison, six of the seven contacts that were calculated under 0.35 eV measure 0.49 to 0.60. The ordered alloys, InAs, GaSb, AlSb, AlP, BP, BAs, BeTe, CdSe, the polar faces of CdS, compound contacts on any of these but Si and Ge, hole barriers, interface energies and the effect of changing the face are unchecked.", "properties": {"electron barrier": {"bar": "missed, with an error in a change of 0.42 eV, against a bar of 0.40 and 1.50 for predicting no change, once two partly finished cases are counted", "least_change_taken_as_resolved": "0.45 eV"}}, "failed": {"a barrier's change between two contacts on one III–V crystal": "an error in a change of 0.22 eV, against a bar of 0.40 and 0.17 for predicting no change", "a barrier's change between two nitrides or other such compounds on Si or Ge": "an error in a change of 0.36 eV, against a bar of 0.40 and 0.26 for predicting no change"}}, "notes": ["every interface is clean and at 0 K; the search lets the outer 3 to 4 Å of each crystal mix, which for a reactive metal can take up most or all of the contact, as that may be only 11 Å thick", "the search is short and can miss the lowest arrangement, and the barriers have no image lowering or band bending", "the k-mesh is shifted to leave out the zone's centre, so states at a band's very edge aren't sampled; a negative barrier means that the Fermi level lies in the band, and its size is rough", "VASP supplied the band edges' small steps from the k-mesh to the true extrema, and the spin–orbit shift"], "electron_barrier_eV": 1.17, "hole_barrier_eV": 0.79, "hse06_band_gap_eV": 1.96, "interface_energy_J_per_m2": 0.76, "interface_energy_with_no_reservoir_J_per_m2": 1.23, "values_are": "means over the cells", "cells_without_a_result": 0, "barrier_standard_error_eV": 0.09, "barrier_standard_error_is": "from these cells' scatter", "chemical_potentials_against_the_elements_eV": {"Zn": -0.57, "Te": -0.57, "Pd": -0.51, "Si": -0.51}, "cells": [{"contact_face": "(110)", "contact_strains_percent": [-0.2, -1.2], "area_angstrom2": 79.3, "formula": "Pd38Si32Te36Zn34", "electron_barrier_eV": 1.25, "hole_barrier_eV": 0.71, "interface_energy_J_per_m2": 0.65, "k_mesh": [4, 2, 1], "largest_force_eV_per_angstrom": 0.11, "relaxation_settled": true, "thickest_mixed_layer_angstrom": 0.1, "contact_atoms": 70, "contact_atoms_over_3.6_angstrom_from_the_semiconductors": 42, "structure_from_the_learned_potential": {"lattice_angstrom": [[0.0, 6.115, 0.0], [-12.971, 0.0, 0.0], [-2.19, -0.009, 38.278]], "species": ["Pd", "Pd", "Pd", "Pd", "Si", "Si", "Si", "Si", "Pd", "Pd", "Pd", "Pd", "Si", "Si", "Si", "Si", "Pd", "Pd", "Pd", "Pd", "Pd", "Zn", "Zn", "Te", "Te", "Te", "Te", "Te", "Te", "Zn", "Zn", "Zn", "Te", "Zn", "Zn", "Te", "Zn", "Te", "Te", "Te", "Te", "Zn", "Zn", "Zn", "Te", "Te", "Te", "Zn", "Zn", "Zn", "Te", "Te", "Te", "Zn", "Zn", "Zn", "Te", "Te", "Te", "Zn", "Zn", "Zn", "Te", "Te", "Te", "Zn", "Zn", "Zn", "Te", "Te", "Te", "Zn", "Zn", "Zn", "Te", "Zn", "Te", "Zn", "Zn", "Te", "Zn", "Zn", "Te", "Zn", "Te", "Te", "Te", "Te", "Te", "Zn", "Pd", "Zn", "Pd", "Pd", "Pd", "Pd", "Si", "Si", "Si", "Si", "Pd", "Pd", "Pd", "Pd", "Si", "Si", "Si", "Si", "Pd", "Pd", "Pd", "Pd", "Si", "Si", "Si", "Si", "Pd", "Pd", "Pd", "Pd", "Si", "Si", "Si", "Si", "Pd", "Pd", "Pd", "Pd", "Si", "Si", "Si", "Si", "Pd", "Pd", "Pd", "Pd", "Si", "Si", "Si", "Si"], "cartesian_positions_angstrom": [[-6.32, 0.214, -16.223], [-12.795, 0.169, -16.247], [-3.135, 3.221, -16.213], [-9.603, 3.232, -16.204], [-10.402, 0.901, -15.698], [-3.928, 0.928, -15.637], [-1.4, 1.764, -15.234], [-7.9, 1.778, -15.218], [-2.2, 5.567, -14.91], [-12.024, 2.512, -14.889], [-8.651, 5.576, -14.812], [-5.5, 2.56, -14.764], [-12.822, 4.792, -14.26], [-6.342, 4.875, -14.218], [-10.322, 3.978, -13.855], [-3.694, 4.046, -13.746], [-1.496, 3.298, -13.443], [-11.094, 0.063, -13.432], [-4.556, 0.194, -13.376], [-8.004, 3.293, -13.354], [-5.453, 3.98, -12.187], [-8.624, 5.868, -12.195], [-0.28, 5.85, -11.996], [-10.346, 2.124, -11.973], [-6.46, 1.461, -11.886], [-2.336, 1.352, -11.855], [-4.235, 4.616, -9.79], [-8.595, 4.71, -9.74], [-0.059, 4.532, -9.719], [-2.222, 2.931, -9.718], [-6.402, 3.136, -9.655], [-10.771, 3.242, -9.573], [-10.824, 1.532, -7.59], [-4.343, 6.099, -7.569], [-0.02, 6.096, -7.57], [-6.478, 1.546, -7.568], [-8.64, 0.053, -7.529], [-2.17, 1.488, -7.528], [0.0, 4.586, -5.405], [-8.647, 4.586, -5.405], [-4.324, 4.586, -5.405], [-10.809, 3.057, -5.405], [-6.486, 3.057, -5.405], [-2.162, 3.057, -5.405], [-10.809, 1.529, -3.243], [-6.486, 1.529, -3.243], [-2.162, 1.529, -3.243], [-8.647, 0.0, -3.243], [-4.324, 0.0, -3.243], [0.0, 0.0, -3.243], [-8.647, 4.586, -1.081], [-4.324, 4.586, -1.081], [0.0, 4.586, -1.081], [-6.486, 3.057, -1.081], [-2.162, 3.057, -1.081], [-10.809, 3.057, -1.081], [-6.486, 1.529, 1.081], [-2.162, 1.529, 1.081], [-10.809, 1.529, 1.081], [-4.324, 0.0, 1.081], [0.0, 0.0, 1.081], [-8.647, 0.0, 1.081], [-4.324, 4.586, 3.243], [0.0, 4.586, 3.243], [-8.647, 4.586, 3.243], [-2.162, 3.057, 3.243], [-10.809, 3.057, 3.243], [-6.486, 3.057, 3.243], [-2.162, 1.529, 5.405], [-10.809, 1.529, 5.405], [-6.486, 1.529, 5.405], [0.0, 0.0, 5.405], [-8.647, 0.0, 5.405], [-4.324, 0.0, 5.405], [-12.958, 4.543, 7.526], [-6.49, 3.108, 7.53], [-8.653, 4.598, 7.567], [-2.135, 3.036, 7.572], [-10.786, 3.036, 7.574], [-4.305, 4.583, 7.584], [-4.35, 0.178, 9.568], [-8.719, 0.074, 9.654], [-2.094, 1.467, 9.717], [-12.905, 5.979, 9.721], [-6.529, 1.645, 9.737], [-10.892, 1.546, 9.788], [-12.783, 4.399, 11.851], [-8.656, 4.515, 11.888], [-4.771, 5.18, 11.968], [-1.874, 2.79, 11.989], [-9.656, 0.93, 12.18], [-6.5, 2.806, 12.192], [-7.11, 0.232, 13.354], [-10.558, 3.248, 13.378], [-4.025, 3.115, 13.431], [-0.646, 0.235, 13.439], [-11.419, 0.983, 13.743], [-4.796, 0.915, 13.856], [-8.772, 1.811, 14.219], [-2.29, 1.733, 14.252], [-9.615, 5.611, 14.764], [-6.463, 2.511, 14.81], [-3.089, 5.565, 14.886], [-12.915, 2.503, 14.907], [-7.217, 4.828, 15.219], [-0.745, 4.816, 15.232], [-11.19, 3.978, 15.639], [-4.715, 3.951, 15.695], [-5.511, 0.168, 16.202], [-11.98, 0.158, 16.212], [-2.321, 3.219, 16.241], [-8.795, 3.263, 16.221], [-3.1, 0.92, 16.753], [-9.58, 0.916, 16.679], [-0.585, 1.755, 17.17], [-7.081, 1.776, 17.176], [-1.395, 5.547, 17.677], [-7.874, 5.563, 17.671], [-11.149, 2.5, 17.655], [-4.684, 2.49, 17.701], [-11.957, 4.81, 18.158], [-5.49, 4.816, 18.178], [-2.971, 3.97, 18.63], [-9.447, 3.973, 18.618], [-3.779, 0.172, 19.14], [-10.254, 0.182, 19.108], [-0.552, 3.229, 19.135], [-7.048, 3.238, 19.168], [-1.362, 0.913, 19.644], [-7.857, 0.916, 19.657], [-11.816, 1.759, 20.098], [-5.349, 1.752, 20.117], [-12.619, 5.548, 20.577], [-6.154, 5.558, 20.624], [-9.429, 2.506, 20.605], [-2.936, 2.489, 20.598], [-10.225, 4.831, 21.099], [-3.752, 4.809, 21.104], [-1.232, 3.974, 21.521], [-7.725, 3.973, 21.598]]}, "structure_relaxed_in_r2scan": {"lattice_angstrom": [[0.0, 6.115, 0.0], [-12.971, 0.0, 0.0], [-2.115, 0.005, 38.347]], "species": ["Pd", "Pd", "Pd", "Pd", "Si", "Si", "Si", "Si", "Pd", "Pd", "Pd", "Pd", "Si", "Si", "Si", "Si", "Pd", "Pd", "Pd", "Pd", "Pd", "Zn", "Zn", "Te", "Te", "Te", "Te", "Te", "Te", "Zn", "Zn", "Zn", "Te", "Zn", "Zn", "Te", "Zn", "Te", "Te", "Te", "Te", "Zn", "Zn", "Zn", "Te", "Te", "Te", "Zn", "Zn", "Zn", "Te", "Te", "Te", "Zn", "Zn", "Zn", "Te", "Te", "Te", "Zn", "Zn", "Zn", "Te", "Te", "Te", "Zn", "Zn", "Zn", "Te", "Te", "Te", "Zn", "Zn", "Zn", "Te", "Zn", "Te", "Zn", "Zn", "Te", "Zn", "Zn", "Te", "Zn", "Te", "Te", "Te", "Te", "Te", "Zn", "Pd", "Zn", "Pd", "Pd", "Pd", "Pd", "Si", "Si", "Si", "Si", "Pd", "Pd", "Pd", "Pd", "Si", "Si", "Si", "Si", "Pd", "Pd", "Pd", "Pd", "Si", "Si", "Si", "Si", "Pd", "Pd", "Pd", "Pd", "Si", "Si", "Si", "Si", "Pd", "Pd", "Pd", "Pd", "Si", "Si", "Si", "Si", "Pd", "Pd", "Pd", "Pd", "Si", "Si", "Si", "Si"], "cartesian_positions_angstrom": [[-6.302, 0.18, -16.248], [-12.745, 0.133, -16.213], [-3.12, 3.195, -16.208], [-9.593, 3.22, -16.215], [-10.376, 0.878, -15.754], [-3.93, 0.912, -15.658], [-1.364, 1.736, -15.272], [-7.857, 1.771, -15.271], [-2.176, 5.573, -14.903], [-11.996, 2.521, -14.881], [-8.618, 5.601, -14.825], [-5.492, 2.568, -14.754], [-12.826, 4.76, -14.229], [-6.344, 4.867, -14.2], [-10.29, 4.003, -13.887], [-3.692, 4.05, -13.766], [-1.517, 3.259, -13.487], [-11.103, 0.065, -13.488], [-4.556, 0.173, -13.385], [-8.031, 3.287, -13.4], [-5.452, 3.978, -12.173], [-8.61, 5.864, -12.229], [-0.268, 5.857, -12.002], [-10.411, 2.15, -12.013], [-6.458, 1.464, -11.884], [-2.32, 1.362, -11.837], [-4.247, 4.616, -9.754], [-8.598, 4.707, -9.757], [-0.074, 4.545, -9.711], [-2.238, 2.934, -9.7], [-6.405, 3.123, -9.664], [-10.785, 3.254, -9.578], [-10.825, 1.534, -7.584], [-4.349, 6.098, -7.568], [-0.027, 6.102, -7.574], [-6.483, 1.546, -7.558], [-8.642, 0.047, -7.546], [-2.176, 1.489, -7.512], [0.0, 4.586, -5.405], [-8.647, 4.586, -5.405], [-4.324, 4.586, -5.405], [-10.809, 3.057, -5.405], [-6.486, 3.057, -5.405], [-2.162, 3.057, -5.405], [-10.809, 1.529, -3.243], [-6.486, 1.529, -3.243], [-2.162, 1.529, -3.243], [-8.647, 0.0, -3.243], [-4.324, 0.0, -3.243], [0.0, 0.0, -3.243], [-8.647, 4.586, -1.081], [-4.324, 4.586, -1.081], [0.0, 4.586, -1.081], [-6.486, 3.057, -1.081], [-2.162, 3.057, -1.081], [-10.809, 3.057, -1.081], [-6.486, 1.529, 1.081], [-2.162, 1.529, 1.081], [-10.809, 1.529, 1.081], [-4.324, 0.0, 1.081], [0.0, 0.0, 1.081], [-8.647, 0.0, 1.081], [-4.324, 4.586, 3.243], [0.0, 4.586, 3.243], [-8.647, 4.586, 3.243], [-2.162, 3.057, 3.243], [-10.809, 3.057, 3.243], [-6.486, 3.057, 3.243], [-2.162, 1.529, 5.405], [-10.809, 1.529, 5.405], [-6.486, 1.529, 5.405], [0.0, 0.0, 5.405], [-8.647, 0.0, 5.405], [-4.324, 0.0, 5.405], [-12.955, 4.545, 7.508], [-6.489, 3.105, 7.542], [-8.647, 4.603, 7.554], [-2.131, 3.045, 7.571], [-10.781, 3.043, 7.564], [-4.305, 4.589, 7.579], [-4.342, 0.197, 9.566], [-8.723, 0.068, 9.656], [-2.083, 1.486, 9.703], [-12.891, 5.991, 9.691], [-6.531, 1.648, 9.748], [-10.884, 1.558, 9.743], [-12.806, 4.418, 11.824], [-8.669, 4.52, 11.871], [-4.719, 5.207, 11.995], [-1.887, 2.8, 11.99], [-9.676, 0.922, 12.156], [-6.517, 2.808, 12.213], [-7.101, 0.23, 13.384], [-10.575, 3.23, 13.367], [-4.029, 3.124, 13.469], [-0.645, 0.204, 13.466], [-11.441, 0.994, 13.745], [-4.843, 0.948, 13.865], [-8.789, 1.809, 14.184], [-2.309, 1.702, 14.211], [-9.644, 5.624, 14.735], [-6.516, 2.544, 14.808], [-3.14, 5.579, 14.86], [-12.96, 2.517, 14.88], [-7.28, 4.827, 15.249], [-0.802, 4.793, 15.247], [-11.209, 3.973, 15.636], [-4.763, 3.941, 15.73], [-5.549, 0.164, 16.192], [-12.021, 0.14, 16.185], [-2.395, 3.194, 16.191], [-8.84, 3.24, 16.227], [-3.155, 0.891, 16.773], [-9.619, 0.899, 16.682], [-0.59, 1.782, 17.138], [-7.082, 1.8, 17.184], [-1.4, 5.552, 17.689], [-7.881, 5.57, 17.681], [-11.168, 2.507, 17.678], [-4.693, 2.495, 17.77], [-11.972, 4.818, 18.156], [-5.519, 4.83, 18.209], [-2.932, 3.94, 18.622], [-9.411, 3.936, 18.617], [-3.759, 0.14, 19.16], [-10.235, 0.149, 19.104], [-0.541, 3.196, 19.156], [-7.036, 3.206, 19.213], [-1.368, 0.881, 19.697], [-7.861, 0.877, 19.704], [-11.75, 1.775, 20.112], [-5.297, 1.763, 20.164], [-12.575, 5.553, 20.547], [-6.1, 5.566, 20.64], [-9.387, 2.514, 20.638], [-2.897, 2.497, 20.628], [-10.182, 4.863, 21.139], [-3.702, 4.844, 21.182], [-1.137, 3.947, 21.546], [-7.644, 3.956, 21.638]]}}, {"contact_face": "(100)", "contact_strains_percent": [0.2, -0.2], "area_angstrom2": 105.8, "formula": "Pd63Si50Te48Zn46", "electron_barrier_eV": 1.07, "hole_barrier_eV": 0.89, "interface_energy_J_per_m2": 0.75, "k_mesh": [4, 2, 1], "largest_force_eV_per_angstrom": 0.094, "relaxation_settled": true, "thickest_mixed_layer_angstrom": 0.1, "contact_atoms": 113, "contact_atoms_over_3.6_angstrom_from_the_semiconductors": 79, "structure_from_the_learned_potential": {"lattice_angstrom": [[0.0, 6.115, 0.0], [-17.295, 0.0, 0.0], [-6.879, -0.253, 41.479]], "species": ["Pd", "Pd", "Pd", "Pd", "Pd", "Pd", "Pd", "Pd", "Pd", "Pd", "Si", "Si", "Si", "Si", "Si", "Si", "Si", "Si", "Si", "Si", "Pd", "Pd", "Pd", "Pd", "Pd", "Pd", "Pd", "Pd", "Pd", "Pd", "Zn", "Pd", "Pd", "Zn", "Zn", "Te", "Te", "Te", "Te", "Te", "Te", "Zn", "Te", "Te", "Zn", "Zn", "Zn", "Zn", "Zn", "Zn", "Te", "Te", "Zn", "Te", "Te", "Te", "Te", "Te", "Te", "Zn", "Zn", "Zn", "Zn", "Te", "Te", "Te", "Te", "Zn", "Zn", "Zn", "Zn", "Te", "Te", "Te", "Te", "Zn", "Zn", "Zn", "Zn", "Te", "Te", "Te", "Te", "Zn", "Zn", "Zn", "Zn", "Te", "Te", "Te", "Te", "Zn", "Zn", "Zn", "Zn", "Te", "Te", "Te", "Te", "Zn", "Zn", "Zn", "Zn", "Te", "Te", "Te", "Zn", "Te", "Zn", "Zn", "Zn", "Zn", "Zn", "Zn", "Te", "Te", "Zn", "Te", "Te", "Te", "Te", "Te", "Te", "Zn", "Pd", "Zn", "Zn", "Pd", "Pd", "Pd", "Pd", "Pd", "Pd", "Pd", "Pd", "Pd", "Pd", "Si", "Si", "Si", "Si", "Si", "Si", "Si", "Si", "Si", "Si", "Pd", "Pd", "Pd", "Pd", "Pd", "Pd", "Pd", "Pd", "Pd", "Pd", "Si", "Si", "Si", "Si", "Si", "Si", "Si", "Si", "Si", "Si", "Pd", "Pd", "Pd", "Pd", "Pd", "Pd", "Pd", "Pd", "Pd", "Pd", "Si", "Si", "Si", "Si", "Si", "Si", "Si", "Si", "Si", "Si", "Pd", "Pd", "Pd", "Pd", "Pd", "Pd", "Pd", "Pd", "Pd", "Pd", "Si", "Si", "Si", "Si", "Si", "Si", "Si", "Si", "Si", "Si"], "cartesian_positions_angstrom": [[-6.344, 0.19, -16.714], [-2.925, 0.183, -16.666], [-9.823, 0.204, -16.632], [-16.739, 0.193, -16.563], [-13.258, 0.198, -16.544], [-8.074, 4.011, -16.586], [-4.634, 3.971, -16.581], [-14.99, 3.984, -16.496], [-1.184, 3.984, -16.527], [-11.534, 3.992, -16.519], [-8.106, 1.739, -15.676], [-1.183, 1.68, -15.58], [-4.662, 1.649, -15.613], [-11.526, 1.689, -15.541], [-15.001, 1.641, -15.492], [-6.278, 4.772, -14.708], [-2.954, 4.728, -14.675], [-9.738, 4.766, -14.667], [-16.752, 4.747, -14.623], [-13.246, 4.744, -14.602], [-6.514, 0.95, -14.148], [-2.92, 0.999, -14.1], [-9.689, 1.008, -14.027], [-16.806, 1.001, -13.922], [-13.213, 1.054, -13.903], [-15.019, 3.308, -13.789], [-4.669, 3.253, -13.833], [-11.458, 3.375, -13.767], [-1.199, 3.343, -13.772], [-7.975, 3.395, -13.787], [-8.464, 5.582, -12.362], [-3.053, 5.029, -12.314], [-5.941, 5.149, -12.277], [-0.412, 5.328, -12.195], [-12.653, 5.326, -12.165], [-15.06, 1.28, -11.878], [-6.182, 2.0, -11.843], [-11.009, 1.47, -11.8], [-1.888, 1.545, -11.768], [-4.316, 4.748, -9.798], [-8.691, 4.675, -9.79], [-15.133, 2.944, -9.768], [-17.252, 4.507, -9.717], [-12.983, 4.482, -9.718], [-10.77, 3.061, -9.628], [-2.223, 3.147, -9.596], [-6.486, 3.284, -9.506], [-17.276, 6.097, -7.575], [-12.981, 6.094, -7.572], [-8.654, 6.125, -7.557], [-15.125, 1.5, -7.564], [-6.492, 1.538, -7.563], [-4.31, 0.035, -7.542], [-10.816, 1.501, -7.536], [-2.146, 1.518, -7.545], [-12.971, 4.586, -5.405], [-8.647, 4.586, -5.405], [-4.324, 4.586, -5.405], [0.0, 4.586, -5.405], [-10.809, 3.057, -5.405], [-6.486, 3.057, -5.405], [-2.162, 3.057, -5.405], [-15.133, 3.057, -5.405], [-10.809, 1.529, -3.243], [-6.486, 1.529, -3.243], [-2.162, 1.529, -3.243], [-15.133, 1.529, -3.243], [-8.647, 0.0, -3.243], [-4.324, 0.0, -3.243], [0.0, 0.0, -3.243], [-12.971, 0.0, -3.243], [-8.647, 4.586, -1.081], [-4.324, 4.586, -1.081], [0.0, 4.586, -1.081], [-12.971, 4.586, -1.081], [-6.486, 3.057, -1.081], [-2.162, 3.057, -1.081], [-15.133, 3.057, -1.081], [-10.809, 3.057, -1.081], [-6.486, 1.529, 1.081], [-2.162, 1.529, 1.081], [-15.133, 1.529, 1.081], [-10.809, 1.529, 1.081], [-4.324, 0.0, 1.081], [0.0, 0.0, 1.081], [-12.971, 0.0, 1.081], [-8.647, 0.0, 1.081], [-4.324, 4.586, 3.243], [0.0, 4.586, 3.243], [-12.971, 4.586, 3.243], [-8.647, 4.586, 3.243], [-2.162, 3.057, 3.243], [-15.133, 3.057, 3.243], [-10.809, 3.057, 3.243], [-6.486, 3.057, 3.243], [-2.162, 1.529, 5.405], [-15.133, 1.529, 5.405], [-10.809, 1.529, 5.405], [-6.486, 1.529, 5.405], [0.0, 0.0, 5.405], [-12.971, 0.0, 5.405], [-8.647, 0.0, 5.405], [-4.324, 0.0, 5.405], [-8.657, 4.568, 7.529], [-4.309, 4.586, 7.537], [-0.004, 4.535, 7.537], [-6.482, 3.088, 7.539], [-12.978, 4.564, 7.569], [-10.833, 3.056, 7.567], [-2.16, 3.033, 7.592], [-15.127, 3.025, 7.591], [-8.545, 0.24, 9.415], [-4.378, 0.176, 9.512], [-0.036, 6.04, 9.674], [-15.11, 1.363, 9.715], [-10.808, 1.523, 9.754], [-12.906, 6.015, 9.778], [-6.444, 1.742, 9.802], [-2.136, 1.543, 9.815], [-4.073, 4.829, 11.755], [-8.198, 5.001, 11.791], [-17.074, 4.341, 11.79], [-12.99, 4.289, 11.838], [-15.608, 2.018, 12.191], [-7.86, 1.608, 12.25], [-10.358, 2.229, 12.298], [-2.7, 2.392, 12.344], [-6.196, 6.043, 13.754], [-16.722, 0.098, 13.748], [-9.746, 0.064, 13.766], [-2.925, 0.125, 13.773], [-13.16, 0.058, 13.814], [-14.923, 3.91, 13.849], [-1.237, 3.859, 13.956], [-11.448, 3.814, 13.956], [-8.123, 3.733, 14.026], [-4.518, 3.654, 14.032], [-1.156, 1.504, 14.596], [-14.952, 1.481, 14.592], [-7.939, 1.406, 14.64], [-11.454, 1.476, 14.667], [-4.632, 1.401, 14.754], [-6.319, 4.415, 15.507], [-16.689, 4.497, 15.478], [-13.241, 4.496, 15.533], [-9.776, 4.504, 15.569], [-2.874, 4.498, 15.598], [-6.334, 0.64, 16.531], [-16.696, 0.694, 16.49], [-9.734, 0.686, 16.518], [-2.846, 0.688, 16.534], [-13.246, 0.714, 16.506], [-14.992, 3.028, 16.517], [-1.106, 3.019, 16.573], [-11.497, 3.025, 16.586], [-8.02, 2.987, 16.624], [-4.618, 2.984, 16.644], [-8.042, 5.329, 17.531], [-11.5, 5.389, 17.5], [-14.975, 5.379, 17.478], [-1.113, 5.367, 17.508], [-4.579, 5.348, 17.531], [-6.313, 2.266, 18.382], [-9.768, 2.289, 18.353], [-13.243, 2.312, 18.32], [-16.699, 2.299, 18.322], [-2.848, 2.288, 18.36], [-6.299, 6.064, 19.348], [-9.762, 6.073, 19.314], [-13.24, 6.086, 19.281], [-16.705, 6.086, 19.301], [-2.861, 6.075, 19.338], [-8.037, 3.741, 19.364], [-11.505, 3.76, 19.319], [-14.973, 3.764, 19.296], [-1.127, 3.758, 19.338], [-4.575, 3.743, 19.373], [-8.03, 1.409, 20.32], [-11.5, 1.421, 20.272], [-14.973, 1.432, 20.265], [-1.137, 1.429, 20.305], [-4.58, 1.419, 20.336], [-6.304, 4.472, 21.186], [-9.766, 4.466, 21.143], [-13.239, 4.476, 21.109], [-16.704, 4.486, 21.138], [-2.86, 4.482, 21.177], [-6.3, 0.688, 22.151], [-9.765, 0.686, 22.089], [-13.244, 0.695, 22.053], [-16.707, 0.703, 22.096], [-2.857, 0.694, 22.152], [-8.036, 3.012, 22.147], [-11.509, 3.014, 22.099], [-14.972, 3.024, 22.091], [-1.134, 3.025, 22.141], [-4.579, 3.017, 22.175], [-8.041, 5.339, 23.121], [-11.511, 5.336, 23.055], [-14.977, 5.351, 23.056], [-1.129, 5.347, 23.126], [-4.577, 5.344, 23.164], [-6.308, 2.306, 23.979], [-9.774, 2.289, 23.92], [-13.236, 2.298, 23.889], [-16.697, 2.316, 23.927], [-2.847, 2.301, 23.986]]}, "structure_relaxed_in_r2scan": {"lattice_angstrom": [[0.0, 6.115, 0.0], [-17.295, 0.0, 0.0], [-6.875, -0.242, 41.474]], "species": ["Pd", "Pd", "Pd", "Pd", "Pd", "Pd", "Pd", "Pd", "Pd", "Pd", "Si", "Si", "Si", "Si", "Si", "Si", "Si", "Si", "Si", "Si", "Pd", "Pd", "Pd", "Pd", "Pd", "Pd", "Pd", "Pd", "Pd", "Pd", "Zn", "Pd", "Pd", "Zn", "Zn", "Te", "Te", "Te", "Te", "Te", "Te", "Zn", "Te", "Te", "Zn", "Zn", "Zn", "Zn", "Zn", "Zn", "Te", "Te", "Zn", "Te", "Te", "Te", "Te", "Te", "Te", "Zn", "Zn", "Zn", "Zn", "Te", "Te", "Te", "Te", "Zn", "Zn", "Zn", "Zn", "Te", "Te", "Te", "Te", "Zn", "Zn", "Zn", "Zn", "Te", "Te", "Te", "Te", "Zn", "Zn", "Zn", "Zn", "Te", "Te", "Te", "Te", "Zn", "Zn", "Zn", "Zn", "Te", "Te", "Te", "Te", "Zn", "Zn", "Zn", "Zn", "Te", "Te", "Te", "Zn", "Te", "Zn", "Zn", "Zn", "Zn", "Zn", "Zn", "Te", "Te", "Zn", "Te", "Te", "Te", "Te", "Te", "Te", "Zn", "Pd", "Zn", "Zn", "Pd", "Pd", "Pd", "Pd", "Pd", "Pd", "Pd", "Pd", "Pd", "Pd", "Si", "Si", "Si", "Si", "Si", "Si", "Si", "Si", "Si", "Si", "Pd", "Pd", "Pd", "Pd", "Pd", "Pd", "Pd", "Pd", "Pd", "Pd", "Si", "Si", "Si", "Si", "Si", "Si", "Si", "Si", "Si", "Si", "Pd", "Pd", "Pd", "Pd", "Pd", "Pd", "Pd", "Pd", "Pd", "Pd", "Si", "Si", "Si", "Si", "Si", "Si", "Si", "Si", "Si", "Si", "Pd", "Pd", "Pd", "Pd", "Pd", "Pd", "Pd", "Pd", "Pd", "Pd", "Si", "Si", "Si", "Si", "Si", "Si", "Si", "Si", "Si", "Si"], "cartesian_positions_angstrom": [[-6.33, 0.172, -16.718], [-2.946, 0.17, -16.66], [-9.809, 0.194, -16.611], [-16.727, 0.202, -16.532], [-13.263, 0.213, -16.524], [-8.066, 3.974, -16.564], [-4.635, 3.932, -16.587], [-14.988, 3.954, -16.475], [-1.188, 3.95, -16.519], [-11.551, 3.952, -16.501], [-8.064, 1.711, -15.655], [-1.209, 1.643, -15.549], [-4.657, 1.648, -15.615], [-11.505, 1.654, -15.507], [-15.006, 1.624, -15.441], [-6.273, 4.756, -14.68], [-2.976, 4.726, -14.647], [-9.727, 4.764, -14.613], [-16.775, 4.744, -14.572], [-13.239, 4.744, -14.566], [-6.435, 0.936, -14.153], [-2.961, 0.955, -14.086], [-9.65, 1.004, -14.006], [-16.818, 1.001, -13.887], [-13.205, 1.035, -13.876], [-15.015, 3.316, -13.771], [-4.662, 3.246, -13.817], [-11.453, 3.363, -13.761], [-1.247, 3.319, -13.789], [-7.966, 3.377, -13.772], [-8.445, 5.565, -12.343], [-3.052, 5.001, -12.271], [-5.958, 5.124, -12.293], [-0.429, 5.277, -12.204], [-12.535, 5.283, -12.184], [-15.042, 1.316, -11.87], [-6.35, 1.945, -11.819], [-10.996, 1.485, -11.793], [-1.824, 1.525, -11.777], [-4.342, 4.755, -9.814], [-8.703, 4.682, -9.779], [-15.129, 2.974, -9.784], [-17.256, 4.525, -9.715], [-12.979, 4.513, -9.722], [-10.779, 3.071, -9.627], [-2.236, 3.162, -9.661], [-6.493, 3.293, -9.514], [-17.285, 6.116, -7.584], [-12.986, 6.104, -7.581], [-8.658, 6.132, -7.56], [-15.127, 1.514, -7.566], [-6.492, 1.54, -7.556], [-4.302, 0.033, -7.564], [-10.82, 1.507, -7.529], [-2.152, 1.543, -7.563], [-12.971, 4.586, -5.405], [-8.647, 4.586, -5.405], [-4.324, 4.586, -5.405], [0.0, 4.586, -5.405], [-10.809, 3.057, -5.405], [-6.486, 3.057, -5.405], [-2.162, 3.057, -5.405], [-15.133, 3.057, -5.405], [-10.809, 1.529, -3.243], [-6.486, 1.529, -3.243], [-2.162, 1.529, -3.243], [-15.133, 1.529, -3.243], [-8.647, 0.0, -3.243], [-4.324, 0.0, -3.243], [0.0, 0.0, -3.243], [-12.971, 0.0, -3.243], [-8.647, 4.586, -1.081], [-4.324, 4.586, -1.081], [0.0, 4.586, -1.081], [-12.971, 4.586, -1.081], [-6.486, 3.057, -1.081], [-2.162, 3.057, -1.081], [-15.133, 3.057, -1.081], [-10.809, 3.057, -1.081], [-6.486, 1.529, 1.081], [-2.162, 1.529, 1.081], [-15.133, 1.529, 1.081], [-10.809, 1.529, 1.081], [-4.324, 0.0, 1.081], [0.0, 0.0, 1.081], [-12.971, 0.0, 1.081], [-8.647, 0.0, 1.081], [-4.324, 4.586, 3.243], [0.0, 4.586, 3.243], [-12.971, 4.586, 3.243], [-8.647, 4.586, 3.243], [-2.162, 3.057, 3.243], [-15.133, 3.057, 3.243], [-10.809, 3.057, 3.243], [-6.486, 3.057, 3.243], [-2.162, 1.529, 5.405], [-15.133, 1.529, 5.405], [-10.809, 1.529, 5.405], [-6.486, 1.529, 5.405], [0.0, 0.0, 5.405], [-12.971, 0.0, 5.405], [-8.647, 0.0, 5.405], [-4.324, 0.0, 5.405], [-8.664, 4.583, 7.534], [-4.317, 4.588, 7.539], [-0.011, 4.542, 7.536], [-6.493, 3.086, 7.554], [-12.985, 4.581, 7.579], [-10.843, 3.066, 7.577], [-2.167, 3.033, 7.609], [-15.132, 3.034, 7.608], [-8.559, 0.259, 9.444], [-4.381, 0.186, 9.521], [-0.048, 6.049, 9.686], [-15.128, 1.383, 9.722], [-10.816, 1.549, 9.763], [-12.909, 6.041, 9.808], [-6.444, 1.745, 9.803], [-2.147, 1.557, 9.826], [-4.051, 4.81, 11.756], [-8.236, 4.962, 11.777], [-17.066, 4.392, 11.802], [-12.967, 4.305, 11.854], [-15.687, 2.019, 12.198], [-7.849, 1.549, 12.239], [-10.282, 2.253, 12.312], [-2.762, 2.312, 12.373], [-6.201, 6.008, 13.759], [-16.695, 0.111, 13.763], [-9.726, 0.057, 13.795], [-2.932, 0.11, 13.791], [-13.159, 0.068, 13.805], [-14.907, 3.902, 13.838], [-1.274, 3.861, 13.94], [-11.407, 3.821, 13.959], [-8.166, 3.691, 14.014], [-4.497, 3.656, 14.019], [-1.155, 1.52, 14.512], [-14.928, 1.506, 14.553], [-7.905, 1.402, 14.613], [-11.441, 1.489, 14.635], [-4.647, 1.408, 14.694], [-6.325, 4.371, 15.461], [-16.702, 4.481, 15.427], [-13.23, 4.483, 15.498], [-9.745, 4.489, 15.581], [-2.888, 4.479, 15.593], [-6.323, 0.586, 16.528], [-16.684, 0.661, 16.494], [-9.729, 0.658, 16.527], [-2.852, 0.66, 16.538], [-13.245, 0.693, 16.504], [-15.006, 3.053, 16.509], [-1.089, 3.02, 16.554], [-11.491, 3.037, 16.58], [-7.987, 2.976, 16.632], [-4.641, 2.973, 16.644], [-8.036, 5.333, 17.562], [-11.503, 5.402, 17.514], [-14.965, 5.397, 17.509], [-1.108, 5.379, 17.514], [-4.568, 5.345, 17.553], [-6.305, 2.266, 18.378], [-9.773, 2.304, 18.334], [-13.245, 2.328, 18.284], [-16.699, 2.315, 18.3], [-2.839, 2.299, 18.321], [-6.282, 6.07, 19.341], [-9.771, 6.088, 19.308], [-13.226, 6.102, 19.281], [-16.712, 6.101, 19.295], [-2.852, 6.097, 19.335], [-8.047, 3.729, 19.365], [-11.516, 3.748, 19.31], [-14.961, 3.754, 19.296], [-1.138, 3.748, 19.33], [-4.545, 3.73, 19.377], [-8.018, 1.392, 20.343], [-11.496, 1.407, 20.31], [-14.972, 1.416, 20.291], [-1.136, 1.423, 20.338], [-4.576, 1.405, 20.37], [-6.296, 4.464, 21.154], [-9.758, 4.455, 21.113], [-13.24, 4.462, 21.089], [-16.71, 4.483, 21.104], [-2.858, 4.472, 21.161], [-6.303, 0.678, 22.171], [-9.727, 0.677, 22.096], [-13.258, 0.69, 22.051], [-16.714, 0.692, 22.108], [-2.856, 0.687, 22.161], [-8.017, 3.031, 22.163], [-11.493, 3.026, 22.1], [-14.996, 3.045, 22.102], [-1.119, 3.047, 22.159], [-4.587, 3.032, 22.184], [-8.029, 5.353, 23.159], [-11.501, 5.348, 23.048], [-14.976, 5.361, 23.082], [-1.13, 5.364, 23.162], [-4.576, 5.36, 23.193], [-6.3, 2.322, 23.974], [-9.765, 2.296, 23.899], [-13.236, 2.309, 23.851], [-16.696, 2.325, 23.924], [-2.859, 2.318, 23.964]]}}, {"contact_face": "(100)", "contact_strains_percent": [-0.2, -6.1], "area_angstrom2": 79.3, "formula": "Pd42Si32Te39Zn38", "electron_barrier_eV": 0.97, "hole_barrier_eV": 0.99, "interface_energy_J_per_m2": 0.79, "rough_electron_barriers_at_the_semiconductors_upper_and_lower_faces_from_the_field_in_its_middle_eV": [0.86, 1.09], "k_mesh": [4, 2, 1], "largest_force_eV_per_angstrom": 0.088, "relaxation_settled": true, "thickest_mixed_layer_angstrom": 0.1, "contact_atoms": 74, "contact_atoms_over_3.6_angstrom_from_the_semiconductors": 51, "structure_from_the_learned_potential": {"lattice_angstrom": [[0.0, 6.115, 0.0], [-12.971, 0.0, 0.0], [-5.214, 0.805, 41.479]], "species": ["Pd", "Pd", "Pd", "Pd", "Pd", "Pd", "Pd", "Pd", "Si", "Si", "Si", "Si", "Si", "Si", "Si", "Si", "Pd", "Pd", "Pd", "Pd", "Pd", "Pd", "Pd", "Pd", "Pd", "Te", "Zn", "Te", "Te", "Zn", "Te", "Te", "Zn", "Te", "Zn", "Zn", "Zn", "Te", "Te", "Te", "Zn", "Zn", "Zn", "Te", "Te", "Zn", "Te", "Zn", "Te", "Te", "Te", "Zn", "Zn", "Zn", "Te", "Te", "Te", "Zn", "Zn", "Zn", "Te", "Te", "Te", "Zn", "Zn", "Zn", "Te", "Te", "Te", "Zn", "Zn", "Zn", "Te", "Te", "Te", "Zn", "Zn", "Zn", "Te", "Te", "Te", "Zn", "Zn", "Zn", "Te", "Te", "Te", "Zn", "Zn", "Zn", "Zn", "Zn", "Zn", "Te", "Te", "Te", "Te", "Te", "Te", "Zn", "Zn", "Pd", "Zn", "Pd", "Pd", "Pd", "Pd", "Pd", "Pd", "Pd", "Pd", "Si", "Si", "Si", "Si", "Si", "Si", "Si", "Si", "Pd", "Pd", "Pd", "Pd", "Pd", "Pd", "Pd", "Pd", "Si", "Si", "Si", "Si", "Si", "Si", "Si", "Si", "Pd", "Pd", "Pd", "Pd", "Pd", "Pd", "Pd", "Pd", "Si", "Si", "Si", "Si", "Si", "Si", "Si", "Si"], "cartesian_positions_angstrom": [[-0.182, 0.03, -19.083], [-9.909, 0.05, -19.073], [-6.671, 0.049, -19.045], [-3.436, 0.033, -19.041], [-1.801, 2.352, -19.02], [-11.534, 2.36, -19.014], [-8.302, 2.37, -18.979], [-5.025, 2.358, -18.959], [-1.802, 4.626, -17.974], [-11.534, 4.634, -17.966], [-5.077, 4.613, -17.938], [-8.296, 4.645, -17.947], [-0.138, 1.54, -17.135], [-9.918, 1.558, -17.086], [-6.698, 1.531, -17.062], [-3.397, 1.518, -16.983], [-3.438, 5.303, -16.381], [-0.18, 5.441, -16.384], [-9.946, 5.4, -16.372], [-6.685, 5.384, -16.323], [-1.726, 2.973, -16.212], [-11.535, 2.994, -16.171], [-8.286, 2.989, -16.142], [-5.116, 2.943, -16.118], [-3.282, 1.247, -14.59], [-8.476, 4.98, -14.15], [-6.62, 3.058, -14.038], [-12.712, 4.378, -13.989], [-4.301, 4.708, -13.92], [-2.074, 3.324, -13.679], [-10.792, 1.676, -12.079], [-2.1, 1.434, -11.86], [-12.759, 6.133, -11.86], [-6.543, 1.626, -11.847], [-8.76, 0.141, -11.728], [-4.394, 0.174, -11.71], [-10.817, 2.962, -9.801], [-12.943, 4.566, -9.738], [-8.686, 4.585, -9.717], [-4.323, 4.595, -9.708], [-2.143, 3.081, -9.711], [-6.511, 3.122, -9.664], [-12.956, 6.102, -7.568], [-2.152, 1.53, -7.575], [-10.816, 1.536, -7.574], [-8.669, 6.116, -7.554], [-6.494, 1.527, -7.569], [-4.317, 6.133, -7.538], [0.0, 4.586, -5.405], [-8.647, 4.586, -5.405], [-4.324, 4.586, -5.405], [-10.809, 3.057, -5.405], [-6.486, 3.057, -5.405], [-2.162, 3.057, -5.405], [-10.809, 1.529, -3.243], [-6.486, 1.529, -3.243], [-2.162, 1.529, -3.243], [-8.647, 0.0, -3.243], [-4.324, 0.0, -3.243], [0.0, 0.0, -3.243], [-8.647, 4.586, -1.081], [-4.324, 4.586, -1.081], [0.0, 4.586, -1.081], [-6.486, 3.057, -1.081], [-2.162, 3.057, -1.081], [-10.809, 3.057, -1.081], [-6.486, 1.529, 1.081], [-2.162, 1.529, 1.081], [-10.809, 1.529, 1.081], [-4.324, 0.0, 1.081], [0.0, 0.0, 1.081], [-8.647, 0.0, 1.081], [-4.324, 4.586, 3.243], [0.0, 4.586, 3.243], [-8.647, 4.586, 3.243], [-2.162, 3.057, 3.243], [-10.809, 3.057, 3.243], [-6.486, 3.057, 3.243], [-2.162, 1.529, 5.405], [-10.809, 1.529, 5.405], [-6.486, 1.529, 5.405], [0.0, 0.0, 5.405], [-8.647, 0.0, 5.405], [-4.324, 0.0, 5.405], [-8.646, 4.55, 7.535], [-4.318, 4.563, 7.536], [-12.971, 4.588, 7.572], [-2.152, 3.06, 7.557], [-6.495, 3.051, 7.556], [-10.802, 3.054, 7.569], [-4.283, 0.188, 9.478], [-0.035, 0.102, 9.639], [-8.637, 5.977, 9.714], [-6.541, 1.488, 9.718], [-10.751, 1.45, 9.733], [-2.14, 1.659, 9.839], [-4.561, 4.756, 11.68], [-12.594, 4.633, 11.718], [-8.608, 4.277, 11.858], [-2.068, 3.745, 11.979], [-6.195, 2.261, 12.255], [-3.605, 1.78, 12.28], [-10.312, 1.948, 12.283], [-8.691, 0.2, 13.807], [-5.407, 0.218, 13.815], [-11.894, 0.241, 13.835], [-2.059, 0.135, 13.886], [-10.331, 3.955, 14.032], [-7.005, 3.975, 14.039], [-3.766, 3.925, 14.094], [-0.495, 3.877, 14.132], [-7.047, 1.653, 14.72], [-3.704, 1.61, 14.739], [-10.27, 1.648, 14.81], [-0.538, 1.63, 14.828], [-8.667, 4.681, 15.646], [-2.144, 4.667, 15.698], [-5.409, 4.687, 15.677], [-11.861, 4.699, 15.708], [-5.395, 0.834, 16.639], [-8.643, 0.822, 16.665], [-11.882, 0.834, 16.699], [-2.149, 0.83, 16.726], [-7.041, 3.145, 16.73], [-3.778, 3.143, 16.75], [-10.248, 3.146, 16.764], [-0.526, 3.149, 16.799], [-10.253, 5.454, 17.727], [-0.527, 5.457, 17.737], [-3.788, 5.457, 17.705], [-7.016, 5.458, 17.697], [-8.636, 2.379, 18.57], [-11.873, 2.38, 18.598], [-2.154, 2.397, 18.593], [-5.406, 2.379, 18.545], [-8.642, 0.099, 19.585], [-11.866, 0.102, 19.602], [-2.153, 0.104, 19.586], [-5.406, 0.105, 19.567], [-10.253, 3.889, 19.612], [-0.518, 3.898, 19.621], [-3.792, 3.898, 19.584], [-7.015, 3.894, 19.58], [-10.248, 1.616, 20.626], [-0.527, 1.614, 20.616], [-3.783, 1.617, 20.588], [-7.026, 1.611, 20.591], [-8.637, 4.656, 21.473], [-11.864, 4.65, 21.494], [-2.157, 4.661, 21.461], [-5.404, 4.653, 21.456]]}, "structure_relaxed_in_r2scan": {"lattice_angstrom": [[0.0, 6.115, 0.0], [-12.971, 0.0, 0.0], [-5.217, 0.735, 41.495]], "species": ["Pd", "Pd", "Pd", "Pd", "Pd", "Pd", "Pd", "Pd", "Si", "Si", "Si", "Si", "Si", "Si", "Si", "Si", "Pd", "Pd", "Pd", "Pd", "Pd", "Pd", "Pd", "Pd", "Pd", "Te", "Zn", "Te", "Te", "Zn", "Te", "Te", "Zn", "Te", "Zn", "Zn", "Zn", "Te", "Te", "Te", "Zn", "Zn", "Zn", "Te", "Te", "Zn", "Te", "Zn", "Te", "Te", "Te", "Zn", "Zn", "Zn", "Te", "Te", "Te", "Zn", "Zn", "Zn", "Te", "Te", "Te", "Zn", "Zn", "Zn", "Te", "Te", "Te", "Zn", "Zn", "Zn", "Te", "Te", "Te", "Zn", "Zn", "Zn", "Te", "Te", "Te", "Zn", "Zn", "Zn", "Te", "Te", "Te", "Zn", "Zn", "Zn", "Zn", "Zn", "Zn", "Te", "Te", "Te", "Te", "Te", "Te", "Zn", "Zn", "Pd", "Zn", "Pd", "Pd", "Pd", "Pd", "Pd", "Pd", "Pd", "Pd", "Si", "Si", "Si", "Si", "Si", "Si", "Si", "Si", "Pd", "Pd", "Pd", "Pd", "Pd", "Pd", "Pd", "Pd", "Si", "Si", "Si", "Si", "Si", "Si", "Si", "Si", "Pd", "Pd", "Pd", "Pd", "Pd", "Pd", "Pd", "Pd", "Si", "Si", "Si", "Si", "Si", "Si", "Si", "Si"], "cartesian_positions_angstrom": [[-0.15, 0.019, -19.058], [-9.888, 0.016, -19.057], [-6.656, 0.016, -19.024], [-3.426, 0.017, -19.029], [-1.79, 2.366, -19.008], [-11.488, 2.381, -19.013], [-8.294, 2.376, -18.978], [-4.996, 2.365, -18.951], [-1.786, 4.638, -17.965], [-11.514, 4.645, -17.925], [-5.068, 4.603, -17.934], [-8.28, 4.636, -17.926], [-0.105, 1.584, -17.134], [-9.896, 1.567, -17.083], [-6.684, 1.534, -17.073], [-3.383, 1.518, -16.981], [-3.456, 5.335, -16.372], [-0.175, 5.487, -16.36], [-9.894, 5.434, -16.343], [-6.682, 5.405, -16.284], [-1.732, 2.977, -16.224], [-11.481, 3.008, -16.158], [-8.262, 2.991, -16.121], [-5.1, 2.942, -16.124], [-3.268, 1.248, -14.573], [-8.447, 4.926, -14.119], [-6.574, 3.014, -14.041], [-12.736, 4.37, -13.987], [-4.314, 4.718, -13.893], [-2.102, 3.328, -13.698], [-10.788, 1.666, -12.096], [-2.13, 1.426, -11.869], [-12.785, 6.142, -11.93], [-6.565, 1.607, -11.832], [-8.772, 0.128, -11.71], [-4.42, 0.169, -11.699], [-10.841, 2.941, -9.823], [-12.945, 4.579, -9.767], [-8.706, 4.569, -9.7], [-4.331, 4.587, -9.692], [-2.143, 3.086, -9.745], [-6.521, 3.124, -9.669], [-12.965, 6.094, -7.589], [-2.151, 1.538, -7.58], [-10.825, 1.531, -7.57], [-8.677, 6.119, -7.562], [-6.498, 1.525, -7.559], [-4.317, 6.14, -7.545], [0.0, 4.586, -5.405], [-8.647, 4.586, -5.405], [-4.324, 4.586, -5.405], [-10.809, 3.057, -5.405], [-6.486, 3.057, -5.405], [-2.162, 3.057, -5.405], [-10.809, 1.529, -3.243], [-6.486, 1.529, -3.243], [-2.162, 1.529, -3.243], [-8.647, 0.0, -3.243], [-4.324, 0.0, -3.243], [0.0, 0.0, -3.243], [-8.647, 4.586, -1.081], [-4.324, 4.586, -1.081], [0.0, 4.586, -1.081], [-6.486, 3.057, -1.081], [-2.162, 3.057, -1.081], [-10.809, 3.057, -1.081], [-6.486, 1.529, 1.081], [-2.162, 1.529, 1.081], [-10.809, 1.529, 1.081], [-4.324, 0.0, 1.081], [0.0, 0.0, 1.081], [-8.647, 0.0, 1.081], [-4.324, 4.586, 3.243], [0.0, 4.586, 3.243], [-8.647, 4.586, 3.243], [-2.162, 3.057, 3.243], [-10.809, 3.057, 3.243], [-6.486, 3.057, 3.243], [-2.162, 1.529, 5.405], [-10.809, 1.529, 5.405], [-6.486, 1.529, 5.405], [0.0, 0.0, 5.405], [-8.647, 0.0, 5.405], [-4.324, 0.0, 5.405], [-8.672, 4.632, 7.592], [-4.346, 4.615, 7.543], [-12.974, 4.6, 7.536], [-2.181, 3.123, 7.521], [-6.539, 3.104, 7.557], [-10.796, 3.071, 7.59], [-4.312, 0.308, 9.451], [-0.063, 0.171, 9.545], [-8.66, 6.09, 9.833], [-6.557, 1.604, 9.745], [-10.807, 1.546, 9.784], [-2.146, 1.749, 9.79], [-4.425, 4.922, 11.667], [-12.672, 4.707, 11.656], [-8.6, 4.363, 11.9], [-2.098, 3.607, 12.019], [-6.03, 2.287, 12.298], [-3.571, 1.547, 12.255], [-11.28, 2.218, 12.343], [-8.615, 0.112, 13.891], [-5.4, 0.142, 13.864], [-11.861, 0.138, 13.828], [-2.047, -0.01, 13.903], [-10.24, 3.859, 14.043], [-6.976, 3.858, 14.061], [-3.835, 3.734, 14.039], [-0.417, 3.722, 14.047], [-7.014, 1.596, 14.772], [-3.66, 1.501, 14.748], [-10.237, 1.585, 14.747], [-0.53, 1.508, 14.799], [-8.623, 4.624, 15.681], [-2.124, 4.524, 15.639], [-5.368, 4.613, 15.692], [-11.838, 4.598, 15.695], [-5.36, 0.763, 16.65], [-8.615, 0.753, 16.69], [-11.857, 0.753, 16.652], [-2.131, 0.729, 16.689], [-7.021, 3.117, 16.768], [-3.73, 3.086, 16.76], [-10.206, 3.096, 16.763], [-0.522, 3.077, 16.769], [-10.251, 5.402, 17.761], [-0.506, 5.389, 17.749], [-3.758, 5.4, 17.759], [-6.978, 5.424, 17.758], [-8.624, 2.33, 18.583], [-11.854, 2.312, 18.548], [-2.124, 2.332, 18.577], [-5.371, 2.318, 18.543], [-8.63, 0.034, 19.576], [-11.854, 0.053, 19.585], [-2.126, 0.046, 19.581], [-5.396, 0.054, 19.595], [-10.269, 3.814, 19.634], [-0.468, 3.82, 19.635], [-3.776, 3.826, 19.616], [-6.98, 3.817, 19.606], [-10.234, 1.533, 20.65], [-0.508, 1.538, 20.632], [-3.758, 1.538, 20.617], [-7.026, 1.533, 20.637], [-8.615, 4.581, 21.441], [-11.848, 4.561, 21.478], [-2.13, 4.576, 21.424], [-5.384, 4.567, 21.454]]}}, {"contact_face": "(010)", "contact_strains_percent": [3.3, -0.2], "area_angstrom2": 105.8, "formula": "Pd54Si47Te48Zn48", "electron_barrier_eV": 1.39, "hole_barrier_eV": 0.57, "interface_energy_J_per_m2": 0.87, "rough_electron_barriers_at_the_semiconductors_upper_and_lower_faces_from_the_field_in_its_middle_eV": [1.27, 1.5], "k_mesh": [4, 2, 1], "largest_force_eV_per_angstrom": 0.063, "relaxation_settled": true, "thickest_mixed_layer_angstrom": 0.1, "contact_atoms": 101, "contact_atoms_over_3.6_angstrom_from_the_semiconductors": 63, "structure_from_the_learned_potential": {"lattice_angstrom": [[0.0, 6.115, 0.0], [-17.295, 0.0, 0.0], [-0.328, 2.483, 40.469]], "species": ["Pd", "Pd", "Pd", "Pd", "Pd", "Pd", "Si", "Si", "Si", "Si", "Si", "Si", "Pd", "Pd", "Si", "Pd", "Si", "Pd", "Zn", "Pd", "Pd", "Zn", "Zn", "Te", "Te", "Zn", "Zn", "Te", "Te", "Te", "Te", "Te", "Zn", "Zn", "Te", "Zn", "Zn", "Zn", "Zn", "Zn", "Te", "Te", "Te", "Te", "Zn", "Te", "Te", "Te", "Te", "Zn", "Zn", "Zn", "Zn", "Te", "Te", "Te", "Te", "Zn", "Zn", "Zn", "Zn", "Te", "Te", "Te", "Te", "Zn", "Zn", "Zn", "Zn", "Te", "Te", "Te", "Te", "Zn", "Zn", "Zn", "Zn", "Te", "Te", "Te", "Te", "Zn", "Zn", "Zn", "Zn", "Te", "Te", "Te", "Te", "Zn", "Zn", "Zn", "Zn", "Te", "Zn", "Te", "Te", "Te", "Zn", "Zn", "Zn", "Zn", "Zn", "Te", "Zn", "Zn", "Te", "Te", "Te", "Te", "Zn", "Te", "Te", "Te", "Zn", "Si", "Zn", "Si", "Pd", "Pd", "Pd", "Pd", "Pd", "Pd", "Si", "Si", "Si", "Si", "Pd", "Si", "Pd", "Pd", "Si", "Pd", "Si", "Pd", "Pd", "Si", "Si", "Si", "Pd", "Pd", "Pd", "Pd", "Pd", "Pd", "Si", "Si", "Si", "Pd", "Pd", "Pd", "Si", "Si", "Si", "Si", "Si", "Si", "Pd", "Pd", "Pd", "Si", "Si", "Si", "Pd", "Pd", "Pd", "Pd", "Pd", "Pd", "Si", "Si", "Si", "Pd", "Pd", "Pd", "Si", "Si", "Si", "Si", "Si", "Si", "Pd", "Pd", "Pd", "Si", "Si", "Si", "Pd", "Pd", "Pd", "Pd", "Pd", "Pd", "Si", "Si", "Si"], "cartesian_positions_angstrom": [[-9.727, 1.633, -15.446], [-6.834, 2.29, -15.358], [-15.461, 1.64, -15.427], [-12.672, 2.315, -15.405], [-1.026, 2.333, -15.383], [-3.859, 1.636, -15.3], [-10.688, 3.861, -15.223], [-13.573, 0.061, -15.235], [-1.974, 6.126, -15.199], [-16.427, 3.938, -15.166], [-7.882, 6.13, -15.098], [-4.947, 3.961, -14.96], [-12.534, 4.613, -13.856], [-9.829, 5.492, -13.747], [-14.402, 3.165, -13.748], [-0.853, 4.634, -13.701], [-2.725, 3.117, -13.683], [-6.965, 4.53, -13.632], [-5.682, 0.651, -13.606], [-15.305, 5.42, -13.648], [-3.603, 5.374, -13.549], [-9.092, 3.056, -13.311], [-0.129, 0.947, -13.282], [-10.744, 1.372, -11.93], [-6.818, 2.251, -11.899], [-13.077, 6.078, -11.903], [-8.253, 6.034, -11.814], [-2.427, 1.402, -11.806], [-15.194, 1.605, -11.818], [-0.059, 4.662, -9.959], [-4.295, 4.732, -9.884], [-12.958, 4.529, -9.755], [-10.73, 3.032, -9.746], [-2.219, 3.149, -9.623], [-8.624, 4.653, -9.597], [-15.264, 3.193, -9.536], [-6.366, 3.267, -9.448], [-0.04, 6.023, -7.668], [-4.273, 6.056, -7.624], [-12.974, 6.098, -7.582], [-10.836, 1.546, -7.566], [-15.159, 1.481, -7.556], [-2.148, 1.521, -7.549], [-6.446, 1.505, -7.53], [-8.657, 0.084, -7.482], [-12.971, 4.586, -5.405], [-8.647, 4.586, -5.405], [-4.324, 4.586, -5.405], [0.0, 4.586, -5.405], [-10.809, 3.057, -5.405], [-6.486, 3.057, -5.405], [-2.162, 3.057, -5.405], [-15.133, 3.057, -5.405], [-10.809, 1.529, -3.243], [-6.486, 1.529, -3.243], [-2.162, 1.529, -3.243], [-15.133, 1.529, -3.243], [-8.647, 0.0, -3.243], [-4.324, 0.0, -3.243], [0.0, 0.0, -3.243], [-12.971, 0.0, -3.243], [-8.647, 4.586, -1.081], [-4.324, 4.586, -1.081], [0.0, 4.586, -1.081], [-12.971, 4.586, -1.081], [-6.486, 3.057, -1.081], [-2.162, 3.057, -1.081], [-15.133, 3.057, -1.081], [-10.809, 3.057, -1.081], [-6.486, 1.529, 1.081], [-2.162, 1.529, 1.081], [-15.133, 1.529, 1.081], [-10.809, 1.529, 1.081], [-4.324, 0.0, 1.081], [0.0, 0.0, 1.081], [-12.971, 0.0, 1.081], [-8.647, 0.0, 1.081], [-4.324, 4.586, 3.243], [0.0, 4.586, 3.243], [-12.971, 4.586, 3.243], [-8.647, 4.586, 3.243], [-2.162, 3.057, 3.243], [-15.133, 3.057, 3.243], [-10.809, 3.057, 3.243], [-6.486, 3.057, 3.243], [-2.162, 1.529, 5.405], [-15.133, 1.529, 5.405], [-10.809, 1.529, 5.405], [-6.486, 1.529, 5.405], [0.0, 0.0, 5.405], [-12.971, 0.0, 5.405], [-8.647, 0.0, 5.405], [-4.324, 0.0, 5.405], [-17.258, 4.523, 7.491], [-2.178, 3.115, 7.494], [-4.378, 4.532, 7.521], [-8.638, 4.553, 7.579], [-12.959, 4.625, 7.579], [-15.065, 3.017, 7.608], [-10.834, 3.024, 7.649], [-6.506, 2.938, 7.676], [-8.699, 0.355, 9.342], [-17.103, 0.144, 9.385], [-2.142, 1.419, 9.514], [-4.418, 0.035, 9.557], [-12.968, 0.262, 9.575], [-15.134, 1.726, 9.909], [-10.801, 1.708, 9.956], [-6.485, 1.567, 9.991], [-4.177, 4.352, 11.728], [-2.193, 2.564, 11.833], [-13.102, 4.787, 11.801], [-0.039, 5.201, 11.882], [-8.843, 5.272, 12.879], [-6.155, 3.388, 13.348], [-14.976, 5.544, 13.402], [-11.833, 3.163, 13.447], [-0.264, 3.266, 13.637], [-1.272, 0.99, 13.615], [-6.988, 1.012, 13.54], [-12.929, 0.833, 13.616], [-4.112, 1.808, 13.674], [-15.71, 1.723, 13.693], [-9.857, 1.593, 13.611], [-3.261, 5.685, 13.751], [-13.852, 2.453, 15.084], [-8.096, 2.46, 15.03], [-5.326, 0.317, 15.122], [-15.748, 4.095, 15.21], [-11.07, 0.227, 15.063], [-10.018, 4.051, 15.131], [-1.37, 4.789, 15.266], [-2.382, 2.523, 15.179], [-7.164, 4.783, 15.244], [-16.764, 0.286, 15.264], [-4.242, 4.141, 15.393], [-12.938, 4.763, 15.368], [-11.786, 3.311, 16.812], [-0.318, 3.324, 16.903], [-6.148, 3.341, 16.839], [-12.848, 1.04, 16.886], [-1.337, 1.047, 16.866], [-7.128, 1.03, 16.865], [-15.724, 1.758, 16.931], [-4.265, 1.742, 16.888], [-9.966, 1.713, 16.788], [-14.731, 5.575, 16.875], [-3.229, 5.624, 16.949], [-9.007, 5.528, 16.787], [-12.838, 4.795, 18.503], [-1.363, 4.822, 18.538], [-7.134, 4.803, 18.545], [-13.85, 2.517, 18.524], [-2.367, 2.51, 18.55], [-8.124, 2.494, 18.517], [-10.958, 0.275, 18.497], [-16.77, 0.266, 18.56], [-5.264, 0.277, 18.55], [-9.98, 4.066, 18.52], [-15.748, 4.094, 18.536], [-4.257, 4.084, 18.532], [-11.844, 3.325, 20.191], [-0.352, 3.329, 20.214], [-6.117, 3.338, 20.226], [-12.844, 1.016, 20.17], [-1.366, 1.024, 20.229], [-7.109, 1.026, 20.202], [-15.747, 1.759, 20.196], [-4.247, 1.76, 20.234], [-9.97, 1.745, 20.206], [-14.73, 5.57, 20.19], [-3.261, 5.557, 20.236], [-8.977, 5.558, 20.204], [-12.862, 4.808, 21.852], [-1.362, 4.806, 21.892], [-7.108, 4.813, 21.911], [-13.86, 2.51, 21.836], [-2.386, 2.52, 21.883], [-8.096, 2.49, 21.918], [-10.983, 0.267, 21.874], [-16.762, 0.269, 21.86], [-5.251, 0.292, 21.941], [-9.976, 4.08, 21.871], [-15.75, 4.08, 21.861], [-4.254, 4.081, 21.951], [-11.859, 3.323, 23.561], [-0.318, 3.311, 23.528], [-6.093, 3.32, 23.62], [-12.856, 1.054, 23.484], [-1.322, 1.053, 23.469], [-7.098, 1.053, 23.61], [-15.738, 1.731, 23.529], [-4.225, 1.725, 23.634], [-9.98, 1.727, 23.536], [-14.719, 5.593, 23.477], [-3.212, 5.601, 23.559], [-8.954, 5.576, 23.56]]}, "structure_relaxed_in_r2scan": {"lattice_angstrom": [[0.0, 6.115, 0.0], [-17.295, 0.0, 0.0], [-0.327, 2.513, 40.499]], "species": ["Pd", "Pd", "Pd", "Pd", "Pd", "Pd", "Si", "Si", "Si", "Si", "Si", "Si", "Pd", "Pd", "Si", "Pd", "Si", "Pd", "Zn", "Pd", "Pd", "Zn", "Zn", "Te", "Te", "Zn", "Zn", "Te", "Te", "Te", "Te", "Te", "Zn", "Zn", "Te", "Zn", "Zn", "Zn", "Zn", "Zn", "Te", "Te", "Te", "Te", "Zn", "Te", "Te", "Te", "Te", "Zn", "Zn", "Zn", "Zn", "Te", "Te", "Te", "Te", "Zn", "Zn", "Zn", "Zn", "Te", "Te", "Te", "Te", "Zn", "Zn", "Zn", "Zn", "Te", "Te", "Te", "Te", "Zn", "Zn", "Zn", "Zn", "Te", "Te", "Te", "Te", "Zn", "Zn", "Zn", "Zn", "Te", "Te", "Te", "Te", "Zn", "Zn", "Zn", "Zn", "Te", "Zn", "Te", "Te", "Te", "Zn", "Zn", "Zn", "Zn", "Zn", "Te", "Zn", "Zn", "Te", "Te", "Te", "Te", "Zn", "Te", "Te", "Te", "Zn", "Si", "Zn", "Si", "Pd", "Pd", "Pd", "Pd", "Pd", "Pd", "Si", "Si", "Si", "Si", "Pd", "Si", "Pd", "Pd", "Si", "Pd", "Si", "Pd", "Pd", "Si", "Si", "Si", "Pd", "Pd", "Pd", "Pd", "Pd", "Pd", "Si", "Si", "Si", "Pd", "Pd", "Pd", "Si", "Si", "Si", "Si", "Si", "Si", "Pd", "Pd", "Pd", "Si", "Si", "Si", "Pd", "Pd", "Pd", "Pd", "Pd", "Pd", "Si", "Si", "Si", "Pd", "Pd", "Pd", "Si", "Si", "Si", "Si", "Si", "Si", "Pd", "Pd", "Pd", "Si", "Si", "Si", "Pd", "Pd", "Pd", "Pd", "Pd", "Pd", "Si", "Si", "Si"], "cartesian_positions_angstrom": [[-9.72, 1.612, -15.436], [-6.822, 2.258, -15.322], [-15.453, 1.63, -15.431], [-12.678, 2.286, -15.418], [-1.031, 2.296, -15.365], [-3.867, 1.64, -15.313], [-10.685, 3.819, -15.219], [-13.533, 0.051, -15.249], [-1.965, 6.116, -15.202], [-16.444, 3.895, -15.151], [-7.898, 6.118, -15.09], [-4.962, 3.944, -14.923], [-12.524, 4.594, -13.881], [-9.834, 5.468, -13.743], [-14.394, 3.17, -13.77], [-0.843, 4.621, -13.723], [-2.726, 3.121, -13.685], [-6.954, 4.531, -13.616], [-5.668, 0.624, -13.595], [-15.282, 5.425, -13.667], [-3.584, 5.374, -13.56], [-9.086, 3.072, -13.293], [-0.164, 0.888, -13.245], [-10.734, 1.405, -11.929], [-6.791, 2.26, -11.913], [-13.062, 6.097, -11.98], [-8.26, 6.028, -11.839], [-2.448, 1.426, -11.802], [-15.208, 1.61, -11.868], [-0.07, 4.669, -9.944], [-4.3, 4.743, -9.862], [-12.96, 4.551, -9.791], [-10.728, 3.038, -9.754], [-2.223, 3.177, -9.59], [-8.623, 4.667, -9.6], [-15.263, 3.228, -9.518], [-6.381, 3.283, -9.437], [-0.042, 6.024, -7.668], [-4.273, 6.059, -7.615], [-12.971, 6.093, -7.599], [-10.838, 1.555, -7.566], [-15.158, 1.485, -7.566], [-2.15, 1.522, -7.547], [-6.446, 1.509, -7.529], [-8.664, 0.09, -7.485], [-12.971, 4.586, -5.405], [-8.647, 4.586, -5.405], [-4.324, 4.586, -5.405], [0.0, 4.586, -5.405], [-10.809, 3.057, -5.405], [-6.486, 3.057, -5.405], [-2.162, 3.057, -5.405], [-15.133, 3.057, -5.405], [-10.809, 1.529, -3.243], [-6.486, 1.529, -3.243], [-2.162, 1.529, -3.243], [-15.133, 1.529, -3.243], [-8.647, 0.0, -3.243], [-4.324, 0.0, -3.243], [0.0, 0.0, -3.243], [-12.971, 0.0, -3.243], [-8.647, 4.586, -1.081], [-4.324, 4.586, -1.081], [0.0, 4.586, -1.081], [-12.971, 4.586, -1.081], [-6.486, 3.057, -1.081], [-2.162, 3.057, -1.081], [-15.133, 3.057, -1.081], [-10.809, 3.057, -1.081], [-6.486, 1.529, 1.081], [-2.162, 1.529, 1.081], [-15.133, 1.529, 1.081], [-10.809, 1.529, 1.081], [-4.324, 0.0, 1.081], [0.0, 0.0, 1.081], [-12.971, 0.0, 1.081], [-8.647, 0.0, 1.081], [-4.324, 4.586, 3.243], [0.0, 4.586, 3.243], [-12.971, 4.586, 3.243], [-8.647, 4.586, 3.243], [-2.162, 3.057, 3.243], [-15.133, 3.057, 3.243], [-10.809, 3.057, 3.243], [-6.486, 3.057, 3.243], [-2.162, 1.529, 5.405], [-15.133, 1.529, 5.405], [-10.809, 1.529, 5.405], [-6.486, 1.529, 5.405], [0.0, 0.0, 5.405], [-12.971, 0.0, 5.405], [-8.647, 0.0, 5.405], [-4.324, 0.0, 5.405], [-17.254, 4.521, 7.48], [-2.188, 3.125, 7.496], [-4.389, 4.535, 7.523], [-8.647, 4.552, 7.578], [-12.956, 4.632, 7.589], [-15.058, 3.015, 7.608], [-10.837, 3.017, 7.646], [-6.517, 2.934, 7.67], [-8.704, 0.335, 9.352], [-17.096, 0.168, 9.344], [-2.143, 1.426, 9.508], [-4.433, 0.064, 9.534], [-12.973, 0.272, 9.59], [-15.14, 1.742, 9.906], [-10.8, 1.711, 9.939], [-6.5, 1.575, 9.969], [-4.162, 4.329, 11.744], [-2.236, 2.502, 11.844], [-13.1, 4.81, 11.83], [-0.074, 5.174, 11.842], [-8.838, 5.252, 12.839], [-6.19, 3.385, 13.325], [-15.034, 5.556, 13.33], [-11.846, 3.122, 13.462], [-0.252, 3.268, 13.656], [-1.259, 0.993, 13.609], [-7.017, 1.023, 13.501], [-12.971, 0.817, 13.639], [-4.13, 1.827, 13.659], [-15.706, 1.717, 13.655], [-9.875, 1.553, 13.603], [-3.283, 5.721, 13.729], [-13.872, 2.468, 15.085], [-8.114, 2.457, 15.004], [-5.378, 0.304, 15.068], [-15.736, 4.115, 15.16], [-11.096, 0.23, 15.062], [-10.005, 4.065, 15.09], [-1.363, 4.78, 15.265], [-2.397, 2.528, 15.149], [-7.174, 4.769, 15.228], [-16.746, 0.296, 15.258], [-4.249, 4.164, 15.386], [-12.904, 4.728, 15.377], [-11.735, 3.309, 16.798], [-0.261, 3.338, 16.892], [-6.144, 3.337, 16.812], [-12.838, 1.052, 16.866], [-1.323, 1.074, 16.838], [-7.099, 1.044, 16.88], [-15.699, 1.75, 16.954], [-4.234, 1.727, 16.817], [-9.943, 1.698, 16.771], [-14.694, 5.556, 16.85], [-3.213, 5.624, 16.928], [-8.98, 5.512, 16.784], [-12.839, 4.779, 18.512], [-1.373, 4.801, 18.503], [-7.136, 4.786, 18.564], [-13.847, 2.502, 18.528], [-2.428, 2.488, 18.536], [-8.144, 2.482, 18.524], [-10.986, 0.297, 18.493], [-16.816, 0.286, 18.561], [-5.288, 0.312, 18.534], [-9.984, 4.091, 18.551], [-15.745, 4.129, 18.566], [-4.279, 4.109, 18.496], [-11.795, 3.358, 20.219], [-0.315, 3.361, 20.209], [-6.063, 3.373, 20.252], [-12.821, 1.048, 20.213], [-1.364, 1.057, 20.225], [-7.096, 1.062, 20.224], [-15.733, 1.736, 20.182], [-4.243, 1.742, 20.262], [-9.95, 1.713, 20.233], [-14.655, 5.556, 20.201], [-3.223, 5.527, 20.236], [-8.926, 5.538, 20.226], [-12.867, 4.782, 21.903], [-1.369, 4.785, 21.902], [-7.119, 4.796, 21.947], [-13.904, 2.501, 21.859], [-2.43, 2.51, 21.91], [-8.109, 2.482, 21.963], [-11.0, 0.282, 21.919], [-16.79, 0.306, 21.884], [-5.287, 0.324, 21.992], [-9.983, 4.104, 21.891], [-15.764, 4.105, 21.854], [-4.266, 4.116, 22.01], [-11.834, 3.312, 23.613], [-0.304, 3.32, 23.569], [-6.08, 3.323, 23.684], [-12.86, 1.064, 23.482], [-1.311, 1.069, 23.475], [-7.076, 1.068, 23.668], [-15.723, 1.723, 23.605], [-4.188, 1.725, 23.706], [-9.955, 1.721, 23.56], [-14.71, 5.589, 23.498], [-3.183, 5.61, 23.596], [-8.934, 5.584, 23.626]]}}], "notes_on_the_results": {"notes": ["the search could add or remove atoms at the chemical potentials given, as if from a reservoir, and the interface energy includes what that gained; had the two crystals been their only source, with pure elements left over, the same cells would give 1.23 J/m², or less if those elements reacted in turn", "the calculated gap is 0.2 to 0.4 eV narrower than the measured one"]}, "run_times": ["structure search with the learned potential PET-MAD, 7 runs (140 to 223 atoms): 544 to 1,156 s each on 16 vCPUs (AMD EPYC, Intel Xeon).", "r²SCAN relaxation in our DFT code, 2 runs (140 to 151 atoms): 184 to 474 s each on 16 vCPUs (AMD EPYC, Intel Xeon).", "r²SCAN single point in our DFT code (140 atoms): 838 s on 16 vCPUs (Intel Xeon).", "r²SCAN relaxation in our DFT code, 2 runs (197 to 207 atoms): 188 to 563 s each on 60 vCPUs (AMD EPYC, Intel Xeon).", "r²SCAN single point in our DFT code, 2 runs (197 to 207 atoms): 217 to 367 s each on 60 vCPUs (Intel Xeon).", "r²SCAN single point in our DFT code (151 atoms): 178 s on 16 vCPUs (AMD EPYC)."]}